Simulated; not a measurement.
{"formula": "La2Hf2O7", "space_group": "Cmc2_1", "property": "relaxed structure and formation energy", "method": {"name": "r²SCAN", "program": "dft", "known_error": "On oxides and halides in our tests, it missed measured formation enthalpies by 0.07 eV per atom and volumes by 1% on average. Its competing phases and elements may have used one too. Put on one zero, their energies agreed within 0.13 meV per atom in nine of ten, but about one magnetic run in fifty ended in another state."}, "notes": ["A learned potential took the relaxation's first steps, and DFT finished it. No distortion of lower symmetry was looked for, except any that an order of spins or orbitals brings, so the crystal may be unstable against one.", "The values with spin–orbit coupling rest on a further run, with no atom moved. All the others leave it out.", "The hull is built from a list of measured and predicted phases of these elements, in the same method. Most of those were relaxed by a learned potential and then loosely by DFT, which in a few left the potential's cell as it was.", "In our tests the cohesive energies of 22 transition metals missed by 0.4 eV per atom on average, and a compound carries its elements' errors in proportion.", "A label such as La1 counts that element's sites, in the structure's order.", "The formation energy is relative to double hcp La, hcp Hf and O₂ molecules.", "The gap in r²SCAN is typically 20 to 30% too narrow, by our tests."], "structure": {"cell": {"a": 4.076, "b": 27.328, "c": 5.754}, "sites": [["La", "4a", 0, 0.0572, 0], ["La", "4a", 0, 0.215, 0.4316], ["Hf", "4a", 0, 0.3418, 0.4513], ["Hf", "4a", 0, 0.446, 0.9676], ["O", "4a", 0, 0.0426, 0.4453], ["O", "4a", 0, 0.1495, 0.9508], ["O", "4a", 0, 0.2842, 0.6791], ["O", "4a", 0, 0.2911, 0.1886], ["O", "4a", 0, 0.39, 0.7403], ["O", "4a", 0, 0.4104, 0.2729], ["O", "4a", 0, 0.4866, 0.6432]], "relaxed_in": "r²SCAN", "before_relaxation": {"source": "a guess, made by putting other elements into another crystal's structure, and relaxing or resizing it with learned potentials", "space_group": "Cmc2_1", "cell": {"a": 4.066, "b": 27.406, "c": 5.755}, "sites": [["La", "4a", 0, 0.057, 0], ["La", "4a", 0, 0.215, 0.443], ["Hf", "4a", 0, 0.3417, 0.4564], ["Hf", "4a", 0, 0.4462, 0.9695], ["O", "4a", 0, 0.0426, 0.4447], ["O", "4a", 0, 0.1489, 0.9462], ["O", "4a", 0, 0.2845, 0.6848], ["O", "4a", 0, 0.2899, 0.1981], ["O", "4a", 0, 0.3904, 0.7396], ["O", "4a", 0, 0.4106, 0.2745], ["O", "4a", 0, 0.4868, 0.6448]]}}, "values": {"formation_energy_eV_per_atom": -3.784, "energy_above_hull_meV_per_atom": 64, "cohesive_energy_eV_per_atom": 7.46, "band_gap_eV": 4.52, "gap_is_direct": true, "least_direct_gap_eV": 4.52, "density_g_per_cm3": 7.74, "volume_Å3_per_atom": 14.57, "magnetic_order": "none", "formation_energy_with_spin_orbit_eV_per_atom": -3.782, "band_gap_with_spin_orbit_eV": 4.49, "least_direct_gap_with_spin_orbit_eV": 4.49, "dimensions_of_bonding": 3, "is_polar": true, "nearest_neighbours_Å": {"Hf–O": 2.01, "La–O": 2.37}, "neighbours": {"La1": "10 O (9 at 2.50 to 2.85 and 1 at 3.22 Å) [2 more O at 3.48 Å]", "La2": "7 O (6 at 2.37 to 2.52 and 1 at 3.30 Å) [1 more O at 3.48 Å]", "Hf1 and Hf2": "6 O at 2.01 to 2.17 Å [HfO₆ octahedron, angles 80 to 104°]", "O1": "2 Hf at 2.07 Å (161° apart) and 3 La (1 at 2.59, 1 at 2.75 and 1 at 3.22 Å)", "O2": "2 Hf at 2.05 Å (167° apart) and 2 La at 2.54 and 3.30 Å", "O3 and O4": "1 Hf at 2.05 Å and 3 La at 2.37 to 2.52 Å", "O5 and O6": "2 Hf at 2.01 to 2.14 Å (148 to 169° apart) and 2 La at 2.58 to 2.85 Å", "O7": "2 Hf at 2.10 and 2.17 Å (150° apart) and 2 La at 2.50 Å"}, "shortest_distances_of_other_pairs_Å": {"La–Hf": 3.38, "Hf–Hf": 3.98}, "lowest_mixture_of_other_formulas": [{"formula": "La2HfO5", "space_group": "Pnma", "share_of_atoms": 0.727, "formation_energy_eV_per_atom": -3.769, "structure_is_from": "the Materials Project"}, {"formula": "HfO2", "space_group": "P2_1/c", "share_of_atoms": 0.273, "formation_energy_eV_per_atom": -3.802, "structure_is_from": "the Materials Project"}], "energy_above_that_mixture_meV_per_atom": -6}, "measured": ["Measured on La2Hf2O7 (pyrochlore, Fd-3m): density 7.84 g/cm³.", "Measured on La2Hf2O7 (pyrochlore, Fd-3m): optical gap 5.55 eV (film, indirect, annealed at 950 C, transmittance Tauc plot).", "Measured on La2Hf2O7 (amorphous): optical gap 5.18 eV (film, indirect, as-grown, transmittance Tauc plot)."], "notes_on_the_results": {"notes": ["Through its 10 O, La1 shares faces with 2 La and 4 Hf, edges with 2 La and 4 Hf, and corners with 3 La. Through its 7 O, La2 shares edges with 6 La and 3 Hf, and corners with 1 La and 2 Hf. Through its 6 O, Hf1 shares faces with 2 La, edges with 3 La, and corners with 2 La and 4 Hf (Hf–O–Hf 148 to 169°). Through its 6 O, Hf2 shares faces with 2 La, edges with 4 La, and corners with 6 Hf (Hf–O–Hf 148 to 169°).", "The crystal lies 64 meV per atom above another structure of this formula, one from the Materials Project in space group Fd-3m. That structure has a formation energy of −3.848 eV per atom and 14.2 Å³ per atom, and is listed with 22 atoms in its primitive cell. On its own mesh of k-points, that structure's gap is 4.8 eV in r²SCAN.", "The relaxed crystal is itself among the listed phases, one built by analogy with a form of La₂Ti₂O₇.", "No moments survive from a start with parallel spins.", "The band gap is direct, at Γ. The valence bands are as high at a point near k = (0.07, 0, 0.08), to within 0.01 eV. Here k is in the reciprocal axes of the conventional cell."]}, "run_times": {"relaxation_and_ground_state": ["The learned potential PET-MAD, first guess at the structure, which DFT may not use (22 atoms): 16 s on 4 vCPUs (AMD EPYC).", "r²SCAN single point, 2 runs (22 atoms): 17 s (20 k-points) and 49 s (40 k-points, spin-polarised) on 4 vCPUs (AMD EPYC).", "r²SCAN single point (22 atoms, 189 k-points): 17 s on 16 vCPUs (AMD EPYC).", "r²SCAN relaxation (22 atoms, 40 k-points, 8 steps): 23 s on 16 vCPUs (AMD EPYC).", "r²SCAN single point with band energies (22 atoms, 40 k-points, bands at 44 k-points): 19 s on 16 vCPUs (AMD EPYC).", "r²SCAN single point with band energies (22 atoms, 40 k-points, bands at 14 k-points): 38 s on 4 vCPUs (AMD EPYC).", "r²SCAN+SOC single point with band energies (22 atoms, 20 k-points, bands at 10 k-points): 30 s on 16 vCPUs (AMD EPYC).", "Together these used 32 vCPU-minutes."]}}